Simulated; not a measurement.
{"formula": "C3H8NNaO6S", "space_group": "P2_1/c", "property": "effective masses", "method": {"name": "r²SCAN+rVV10 without spin–orbit coupling or phonons, as the bare bands' conductivity masses, averaged over each edge's carriers at 300 K", "program": "The DFT code and BoltzTraP2 26.3.1"}, "notes": ["A carrier's mass is the harmonic mean over directions.", "The distance to the next band is the least at one k-point, among the states within 0.1 eV of the edge.", "Values are capped at 50 mₑ. A heavier mass is only rough, and the interpolation's noise can make it far too light.", "Coordinates of k are in the reciprocal axes of the conventional cell.", "The remaining notes are on the crystal's structure and ground state.", "The gap in r²SCAN+rVV10 is typically 20 to 30% too narrow, by our tests."], "caution": "Some of these results are doubtful; see the notes after them.", "structure": {"cell": {"a": 5.691, "b": 11.605, "c": 11.569, "beta": 109.22}, "sites": [["Na", "4e", 0.0476, 0.2479, 0.3246], ["C", "4e", 0.2112, 0.5045, 0.3136], ["C", "4e", 0.3973, 0.0092, 0.6424], ["C", "4e", 0.4327, 0.5332, 0.2719], ["O", "4e", 0.0153, 0.5592, 0.2591], ["O", "4e", 0.1939, 0.7373, 0.5392], ["O", "4e", 0.2293, 0.2158, 0.6688], ["O", "4e", 0.2384, 0.0692, 0.8965], ["O", "4e", 0.3305, 0.693, 0.806], ["O", "4e", 0.3605, 0.178, 0.492], ["N", "4e", 0.3289, 0.5053, 0.6383], ["H", "4e", 0.0688, 0.747, 0.4588], ["H", "4e", 0.1831, 0.0176, 0.1716], ["H", "4e", 0.2154, 0.5195, 0.0823], ["H", "4e", 0.3001, 0.0331, 0.054], ["H", "4e", 0.3476, 0.7345, 0.0297], ["H", "4e", 0.3192, 0.5928, 0.6218], ["H", "4e", 0.4417, 0.627, 0.2679], ["H", "4e", 0.4599, 0.0273, 0.3907], ["S", "4e", 0.4149, 0.1608, 0.6239]], "relaxed_in": "r²SCAN+rVV10", "starting_structure": "a measured one from the Crystallography Open Database"}, "values": {"electron_mass_mₑ": 17, "electron_masses_by_direction_mₑ": {"along c": 7.4, "normal to the bc plane": 32, "along b": "over 50"}, "electron_density_of_states_mass_mₑ": 16, "effective_density_of_conduction_states_at_300_K_per_cm3": 1.6e+21, "conduction_bottom_at": "zone-boundary point k = (0, 0.5, 0.5)", "distance_to_the_next_conduction_band_eV": 0.0, "hole_mass_mₑ": 2.3, "hole_masses_by_direction_mₑ": {"along a": 0.83, "along b": 14, "normal to the ab plane": "over 50"}, "hole_density_of_states_mass_mₑ": 5.8, "effective_density_of_valence_states_at_300_K_per_cm3": 3.5e+20, "valence_top_at": "zone-boundary point k = (0.5, 0, 0)", "distance_to_the_next_valence_band_eV": 0.0}, "ground_state": {"method": "r²SCAN+rVV10", "program": "dft", "energy_above_hull_meV_per_atom": 89, "magnetic_order": "none"}, "notes_on_the_results": {"notes": ["Electrons, whose edge lies at the zone-boundary point k = (0, 0.5, 0.5): 7.41 mₑ along c, 32.1 normal to the bc plane and 120 along b, with a harmonic mean of 17.2. Their density-of-states mass, with all bands and valleys, is 15.7 mₑ. Two bands meet at the edge, to within 5 meV.", "Holes, whose edge lies at the zone-boundary point k = (0.5, 0, 0): 0.83 mₑ along a, 13.8 along b and 63 normal to the ab plane, with a harmonic mean of 2.33. Their density-of-states mass, with all bands and valleys, is 5.79 mₑ. At the edge's own wavevector, the next band lies 0.02 eV lower. Among the states within 0.1 eV of the edge, that vertical distance falls to zero."], "on_the_method": {"known_error": "We have no test on bands as narrow as its electrons', whose masses depend strongly on the functional, and whose real carriers often hop as small polarons, while in our tests the holes' masses of nine semiconductors were 13% off HSE06's."}}, "run_times": {"this_property": ["r²SCAN+rVV10 single point with band energies, 6 runs (80 atoms, 12 k-points): from 10 s (bands at 1 k-point) to 2.7 min (bands at 320 k-points) on 16 vCPUs (AMD EPYC), summing to 9.2 min.", "BoltzTraP2, band interpolation and Boltzmann transport (80 atoms, 14 bands, 444 irreducible k-points): 4 s on 4 vCPUs (AMD EPYC).", "Together these used 2.5 vCPU-hours."]}}